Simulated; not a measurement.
{"material": "amorphous SiO₂/largely crystalline HfO₂ with an oxide layer of 50% Gd and 50% Ti", "family": "dipole layers between amorphous silica and largely crystalline hafnia", "design": {"dopant": "Gd", "codopant": "Ti", "share": 50}, "added_cations_1e14_per_cm2": {"Gd": 3.63, "Ti": 3.63}, "method": "Learned potentials made this structure. NEP89 quenched the two films, and PET-MAD relaxed them, and then, with every mass set to 25 u, melted the middle of the stack at 5000 K, held it at 3200 K for 4.5 ps, cooled it to 1400 K in 9 ps and then to 100 K, and relaxed it. r²SCAN in VASP at 420 eV (PAW, Γ point, dipole correction) then relaxed it for up to 12 steps, towards 0.12 eV/Å. Atoms tagged 0 stayed where the potentials put them, and those tagged 2 moved as one body. A threshold shift is the vacuum step of a blank, which is the same stack with a layer of HfO₂, less this stack's. The learned potential is poor for open 4f shells, so it melted Y in place of Gd, and only the DFT relaxation tells the two apart. There Gd is trivalent, with its 4f electrons held in the core, so their levels are left out of the gap. Our DFT code has no PAW file of Eu, Gd or Yb with 4f in the core, so VASP calculated these cells. The undoped ones are our DFT code's.", "check_against_measurements": "This method missed its check: for six elements, differences between mean shifts were 0.32 V off, where 0.25 was allowed and predicting no change gives 0.44. That supports a large change's direction, and not its size. The other quantities are unchecked. Measured with Gd alone, in other stacks: about −0.35 V from a cap of unknown dose, though +0.11 V without the gate's silicon overlayer (Caraveo-Frescas et al., Applied Physics Letters, 2012). Measured with Ti alone, in other stacks: about +0.25 V for 1 nm of its oxide (Maeng et al., Applied Physics Letters 96, 082905, 2010).", "limits": "There is no silicon channel, gate metal or fixed charge, and the layer was put at the interface by hand. The potentials have no explicit long-range electrostatics. PET-MAD's energies favour large dipoles more than r²SCAN's do, so it probably exaggerates differences between layers. The slab's free faces can set its gap. The melt's height is fixed by an assumed volume for each oxide, which the added thickness mostly repeats.", "note": "This is one small glass. Its step scatters from glass to glass by 0.6 to 1.2 V, depending on the layer, so only the mean of many is a prediction. A state's shares are of its weight inside VASP's PAW spheres, and another division would give other shares.", "zero_of_the_shifts": "The blank only adds HfO₂ to HfO₂, which should shift nothing, yet its vacuum step lies 0.26 ± 0.05 V from that of the stack with no layer, for an unknown cause. So the zero of these shifts is unsure by about that much, and those from the blank were mostly more negative than the measured ones.", "threshold_shift_of_all_cells_V": {"mean": -0.309, "standard_error": 0.072, "cells": 126, "mean_from_the_stack_with_no_layer": -0.04}, "r2SCAN": {"vacuum_step_hafnia_less_silica_eV": -0.633, "slab_gap_eV": 3.406, "highest_filled_state_shares": {"O": 0.96, "Si": 0.0, "Hf": 0.0, "Gd": 0.02, "Ti": 0.01}, "lowest_empty_state_shares": {"O": 0.07, "Si": 0.0, "Hf": 0.03, "Gd": 0.01, "Ti": 0.89}, "threshold_shift_V": -1.221, "largest_force_left_eV_per_angstrom": 0.077, "dopants": {"Gd": {"effective_coordination_number": 5.01, "oxygen_bond_angstrom": 2.262, "share_of_its_oxygens_on_Si": 0.57, "share_of_its_oxygens_on_Hf": 0.48}, "Ti": {"effective_coordination_number": 4.34, "oxygen_bond_angstrom": 1.865, "share_of_its_oxygens_on_Si": 0.38, "share_of_its_oxygens_on_Hf": 0.38}}, "Si_O_Si_bridges": 40, "oxygens_on_one_Si": 16, "O_O_bonds": 0}, "structure_from_the_learned_potentials": {"cell_angstrom": [10.5, 10.5, 29.0], "elements": "O O O O O O O O O O Si O O Si O Si O Si Si Si O O Si O Si Si O O O O O O O O O Si Si Si Si O O O O Si Si Si Si O O O O O O Si O Si Si Si O Si Si O O O Si O O O O O O O Hf O O Hf O O O Hf Hf O Hf O Hf Hf Hf Hf O Hf O O Hf O O O Hf Hf Hf O O O O O O O O O O O O Hf Hf O Hf Hf O O O Hf O O Hf O O O O O Hf O O O O O O Hf O O Hf O O O O Hf O O Gd Ti O Gd Gd Ti O Gd O O O O O O O O Ti O O Ti", "tags": "0000001010011001100101110011100000010111111100110101001010111010101111111112112222111122112121221122222111122212112212111111212121221221221122221111111111111111111111", "positions_angstrom": [[5.554, 1.892, 6.278], [6.562, 4.452, 5.769], [10.26, 9.547, 7.715], [0.335, 1.472, 8.834], [4.855, 10.169, 7.642], [3.696, 0.195, 5.301], [1.104, 4.726, 10.278], [0.95, 10.071, 5.388], [10.352, 1.498, 18.078], [6.982, 8.707, 7.743], [5.445, 3.518, 6.572], [3.146, 9.099, 18.178], [3.752, 0.319, 11.778], [2.313, 3.588, 6.205], [0.058, 5.784, 7.98], [3.302, 7.694, 9.644], [8.942, 2.336, 13.59], [0.138, 5.9, 6.366], [1.889, 1.726, 8.437], [3.256, 6.646, 16.225], [4.656, 7.613, 8.547], [1.869, 6.984, 9.338], [5.876, 7.588, 14.73], [6.657, 3.63, 13.588], [2.177, 0.62, 5.762], [10.296, 10.442, 9.044], [2.092, 2.385, 11.774], [1.252, 0.059, 12.757], [7.829, 3.359, 9.421], [8.821, 9.131, 5.684], [3.919, 3.954, 6.114], [5.776, 3.847, 8.162], [0.394, 7.495, 6.016], [2.238, 0.575, 7.37], [6.264, 9.827, 5.502], [3.813, 0.037, 10.168], [7.304, 8.705, 6.13], [2.533, 1.078, 12.617], [0.515, 6.028, 9.514], [0.171, 8.254, 12.639], [8.729, 0.648, 9.498], [6.923, 5.65, 10.275], [2.938, 9.283, 9.656], [3.997, 6.957, 12.661], [7.601, 5.665, 6.212], [6.919, 4.729, 8.966], [8.407, 2.088, 10.274], [0.375, 2.364, 15.679], [7.612, 5.646, 7.834], [3.212, 5.256, 15.502], [9.173, 5.46, 5.765], [9.741, 2.652, 11.022], [2.057, 3.175, 7.753], [10.387, 9.056, 6.172], [0.325, 9.706, 10.355], [5.102, 0.3, 6.158], [7.541, 5.056, 13.921], [5.566, 8.991, 8.508], [3.897, 7.264, 11.059], [10.448, 9.667, 11.974], [7.401, 2.165, 13.169], [7.103, 7.134, 5.675], [1.868, 7.526, 16.291], [1.957, 2.213, 5.339], [8.146, 6.442, 11.098], [1.336, 4.87, 5.855], [5.409, 9.874, 9.982], [7.655, 7.939, 11.277], [4.294, 5.4, 12.851], [9.618, 6.379, 10.327], [3.11, 1.373, 9.512], [7.296, 1.797, 11.542], [4.83, 2.935, 18.209], [4.987, 9.628, 19.74], [8.387, 6.947, 20.058], [1.367, 7.213, 22.166], [5.352, 7.872, 13.195], [1.416, 1.672, 20.076], [8.366, 5.847, 23.642], [10.117, 4.548, 23.271], [4.869, 1.964, 22.169], [4.869, 5.844, 23.638], [10.094, 5.481, 19.535], [3.551, 6.55, 17.866], [1.336, 2.95, 18.482], [8.38, 8.113, 18.417], [6.615, 9.796, 23.268], [6.619, 4.551, 23.269], [8.321, 1.638, 19.924], [6.623, 0.339, 19.526], [6.615, 8.324, 21.876], [3.029, 3.984, 18.127], [1.366, 1.962, 22.17], [1.345, 4.394, 19.954], [1.365, 8.653, 23.691], [8.364, 0.594, 23.646], [4.972, 8.132, 18.336], [10.091, 0.263, 19.608], [10.114, 9.798, 23.269], [3.118, 3.073, 21.885], [10.117, 3.074, 21.883], [8.364, 8.653, 23.688], [4.87, 3.404, 23.696], [9.863, 9.72, 15.158], [1.48, 6.941, 19.846], [6.706, 6.905, 18.104], [4.842, 6.958, 20.002], [4.863, 0.594, 23.641], [10.117, 8.323, 21.879], [3.116, 8.325, 21.879], [4.386, 2.654, 16.148], [8.366, 7.212, 22.164], [3.139, 5.444, 19.598], [4.862, 4.381, 19.824], [4.866, 7.212, 22.164], [3.118, 4.548, 23.271], [4.834, 1.667, 19.955], [1.367, 5.843, 23.639], [4.685, 7.528, 15.905], [6.622, 5.428, 19.53], [8.364, 4.434, 19.7], [10.09, 9.453, 17.845], [1.263, 8.208, 18.241], [10.267, 4.122, 17.983], [8.367, 3.405, 23.696], [1.303, 9.652, 19.76], [10.114, 5.795, 21.684], [8.345, 9.61, 19.769], [8.367, 1.961, 22.171], [6.733, 9.397, 17.757], [1.366, 3.402, 23.699], [3.109, 0.546, 21.684], [6.476, 4.077, 17.922], [3.117, 5.797, 21.685], [10.112, 0.546, 21.686], [3.129, 0.173, 19.569], [4.866, 8.652, 23.692], [6.614, 0.546, 21.685], [6.721, 0.144, 15.997], [4.682, 10.439, 15.957], [1.364, 0.593, 23.643], [6.618, 5.796, 21.681], [6.619, 3.075, 21.882], [3.115, 9.799, 23.269], [0.591, 4.164, 13.254], [6.672, 0.935, 13.941], [4.129, 3.831, 14.263], [10.288, 0.487, 16.226], [6.55, 6.093, 14.686], [7.014, 9.682, 12.207], [8.372, 2.875, 17.986], [0.703, 3.528, 11.562], [8.42, 1.166, 16.342], [1.273, 8.736, 14.424], [1.721, 0.05, 15.901], [6.324, 1.423, 17.828], [3.14, 1.644, 14.024], [8.686, 4.628, 14.996], [10.034, 6.933, 18.076], [2.851, 7.577, 13.569], [8.184, 5.625, 12.543], [9.014, 10.308, 12.239], [3.33, 1.046, 15.975], [6.875, 8.825, 15.006], [2.987, 1.412, 17.938], [10.026, 3.416, 14.532]]}, "structure_after_r2SCAN": {"cell_angstrom": [10.5, 10.5, 29.0], "elements": "O O O O O O O O O O Si O O Si O Si O Si Si Si O O Si O Si Si O O O O O O O O O Si Si Si Si O O O O Si Si Si Si O O O O O O Si O Si Si Si O Si Si O O O Si O O O O O O O Hf O O Hf O O O Hf Hf O Hf O Hf Hf Hf Hf O Hf O O Hf O O O Hf Hf Hf O O O O O O O O O O O O Hf Hf O Hf Hf O O O Hf O O Hf O O O O O Hf O O O O O O Hf O O Hf O O O O Hf O O Gd Ti O Gd Gd Ti O Gd O O O O O O O O Ti O O Ti", "tags": "0000001010011001100101110011100000010111111100110101001010111010101111111112112222111122112121221122222111122212112212111111212121221221221122221111111111111111111111", "positions_angstrom": [[5.554, 1.892, 6.278], [6.562, 4.452, 5.769], [10.26, 9.547, 7.715], [0.335, 1.472, 8.834], [4.855, 10.169, 7.642], [3.696, 0.195, 5.301], [1.256, 4.708, 10.212], [0.95, 10.071, 5.388], [10.579, 1.28, 17.822], [6.982, 8.707, 7.743], [5.445, 3.518, 6.572], [3.359, 8.852, 17.942], [3.786, 0.273, 11.726], [2.313, 3.588, 6.205], [0.058, 5.784, 7.98], [3.3, 7.675, 9.594], [9.128, 2.275, 13.5], [0.138, 5.9, 6.366], [1.889, 1.726, 8.437], [3.472, 6.437, 15.986], [4.656, 7.613, 8.547], [1.866, 7.006, 9.257], [6.019, 7.474, 14.524], [6.853, 3.567, 13.537], [2.177, 0.62, 5.762], [10.296, 10.442, 9.044], [2.042, 2.262, 11.702], [1.313, -0.095, 12.7], [7.841, 3.338, 9.334], [8.821, 9.131, 5.684], [3.919, 3.954, 6.114], [5.776, 3.847, 8.162], [0.394, 7.495, 6.016], [2.238, 0.575, 7.37], [6.264, 9.827, 5.502], [3.844, 0.024, 10.119], [7.304, 8.705, 6.13], [2.534, 0.976, 12.542], [0.579, 5.995, 9.488], [0.246, 8.102, 12.457], [8.748, 0.637, 9.473], [6.987, 5.598, 10.304], [2.961, 9.266, 9.645], [4.119, 6.694, 12.51], [7.601, 5.665, 6.212], [6.919, 4.729, 8.966], [8.445, 2.104, 10.201], [0.628, 2.16, 15.488], [7.612, 5.646, 7.834], [3.505, 5.035, 15.282], [9.173, 5.46, 5.765], [9.768, 2.727, 10.923], [2.057, 3.175, 7.753], [10.387, 9.056, 6.172], [0.36, 9.686, 10.314], [5.102, 0.3, 6.158], [7.745, 4.963, 13.894], [5.566, 8.991, 8.508], [3.866, 7.153, 10.978], [10.497, 9.569, 11.92], [7.583, 2.112, 13.094], [7.103, 7.134, 5.675], [2.052, 7.245, 16.115], [1.957, 2.213, 5.339], [8.249, 6.368, 11.092], [1.336, 4.87, 5.855], [5.437, 9.862, 9.964], [7.78, 7.871, 11.241], [4.482, 5.147, 12.568], [9.698, 6.277, 10.32], [3.148, 1.365, 9.475], [7.389, 1.8, 11.484], [5.054, 2.715, 17.976], [5.227, 9.404, 19.44], [8.615, 6.722, 19.766], [1.604, 6.963, 21.862], [5.443, 7.643, 13.002], [1.644, 1.442, 19.793], [8.604, 5.598, 23.338], [10.354, 4.298, 22.967], [5.106, 1.714, 21.865], [5.106, 5.595, 23.334], [10.326, 5.262, 19.242], [3.817, 6.307, 17.615], [1.558, 2.728, 18.212], [8.602, 7.891, 18.14], [6.852, 9.547, 22.964], [6.857, 4.302, 22.965], [8.548, 1.402, 19.638], [6.857, 0.1, 19.262], [6.853, 8.075, 21.572], [3.259, 3.738, 17.869], [1.603, 1.713, 21.866], [1.566, 4.167, 19.661], [1.603, 8.403, 23.387], [8.602, 0.345, 23.341], [5.196, 7.904, 18.065], [10.304, 0.038, 19.335], [10.352, 9.549, 22.965], [3.355, 2.824, 21.58], [10.354, 2.825, 21.579], [8.601, 8.404, 23.384], [5.108, 3.155, 23.391], [9.981, 9.412, 15.013], [1.709, 6.704, 19.569], [6.931, 6.701, 17.831], [5.087, 6.722, 19.72], [5.101, 0.345, 23.337], [10.354, 8.074, 21.575], [3.354, 8.076, 21.575], [4.633, 2.387, 15.946], [8.604, 6.963, 21.86], [3.37, 5.2, 19.318], [5.088, 4.154, 19.559], [5.103, 6.963, 21.86], [3.355, 4.298, 22.967], [5.064, 1.43, 19.68], [1.605, 5.594, 23.335], [4.856, 7.41, 15.708], [6.837, 5.218, 19.243], [8.591, 4.236, 19.402], [10.305, 9.242, 17.61], [1.473, 7.994, 18.014], [10.517, 3.925, 17.686], [8.605, 3.156, 23.391], [1.52, 9.433, 19.497], [10.351, 5.546, 21.379], [8.557, 9.38, 19.486], [8.604, 1.712, 21.866], [6.965, 9.184, 17.459], [1.604, 3.152, 23.394], [3.347, 0.297, 21.38], [6.668, 3.875, 17.655], [3.354, 5.548, 21.38], [10.35, 0.296, 21.381], [3.352, -0.078, 19.306], [5.104, 8.403, 23.388], [6.851, 0.297, 21.38], [6.882, 0.019, 15.81], [4.849, 10.203, 15.723], [1.601, 0.344, 23.339], [6.856, 5.547, 21.377], [6.857, 2.825, 21.577], [3.353, 9.55, 22.965], [0.713, 4.171, 13.196], [6.795, 0.923, 13.858], [4.389, 3.58, 14.045], [10.464, 0.24, 16.022], [6.755, 6.023, 14.605], [7.055, 9.584, 12.2], [8.593, 2.693, 17.703], [0.761, 3.533, 11.497], [8.63, 0.966, 16.083], [1.391, 8.449, 14.262], [1.877, -0.21, 15.689], [6.535, 1.208, 17.572], [3.197, 1.519, 13.917], [8.86, 4.503, 14.989], [10.256, 6.729, 17.813], [3.003, 7.205, 13.526], [8.366, 5.54, 12.517], [9.082, 10.231, 12.23], [3.496, 0.816, 15.785], [6.98, 8.771, 14.642], [3.185, 1.172, 17.701], [10.235, 3.318, 14.481]]}, "run_times": ["melt and quench of 2 cells with the learned potential PET-MAD, 64 runs (166 atoms): 3,699 to 5,642 s each on 4 vCPUs (AMD EPYC).", "r²SCAN relaxation in VASP, 128 runs (166 atoms): 1,316 to 18,866 s each on 16 vCPUs (AMD EPYC, Intel Xeon).", "HSE06 single point in VASP, 4 runs (166 atoms): 1,279 to 2,992 s each on 16 vCPUs (AMD EPYC, Intel Xeon)."]}